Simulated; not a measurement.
{"material": "amorphous In₉₅Zn₅ oxide", "family": "amorphous oxide semiconductors", "design": {"base": "In", "second": "Zn", "second_percent": 5, "third": null, "third_percent": 0, "fourth": null, "fourth_percent": 0}, "nominal_atomic_percent": {"In": 38.38, "O": 59.6, "Zn": 2.02}, "method": "One cell of this glass, which learned potentials quenched from the melt and DFT then relaxed. One cell's values scatter about the glass's. Springs kept the hot anions from pairing. So fast a quench leaves more disorder than a real glass has, and the composition may really crystallise or unmix. VASP then calculated the cells in r²SCAN+rVV10 at one k-point, without spin. A cell counts as relaxed if no force is over 0.15 eV/Å. A learned potential proposes how the ions follow a strain or a field, and directions in which it slides are pinned. That can leave one cell's modulus a fifth too high. The moduli are Voigt's averages, an upper bound. Neighbours are counted within 1.32 times the cation's usual distance to its three nearest anions, and their means are over the cations. The mean bond length averages each kind of bond's median. The formation energy is from the elements' crystals and molecules, whose runs had their own cutoff and k-meshes, with no correction. The electrons' responses are plain r²SCAN's. ε∞ is from our DFT code, by perturbation theory on a 3×3×3 mesh, with the cells as VASP had relaxed them. The ions' part of κ is VASP's, with Born charges from a finite field at one k-point. The spectrum is VASP's, of independent electrons on a 3×3×3 mesh, with the empty bands raised by HSE06's shift. Tauc's line is fitted where α is 30,000 to 200,000 per cm, and no gap is given where it ends well below the cells' lowest transitions. The index is at 633 nm, from our DFT code's ε∞, with that spectrum's dispersion.", "check_against_measurements": {"summary": "Against measurements on dense films and bulk glasses of oxides and oxynitrides, this method's mean error, and its root-mean-square error in a change, were: density 1% low and 5% (45 cases); Young's modulus 18% low and 21% (29 cases); index 1% high and 3% (34 cases); dielectric constant κ 3% low and 37% (76 cases); Tauc gap 13% low and 23% (31 cases, and 1 with no value). Over amorphous materials of all sorts, they were 1% high and 2% for 50 bond lengths, and 1% high and 13% for 53 coordination numbers. No formation energy or thermal conductivity was compared. Those cases had ε∞ from VASP's finite field at one k-point, so the index and κ with our DFT code's ε∞ haven't been compared with measurements.", "properties": {"density": {"bar": "met", "least_change_taken_as_resolved": "12%"}, "Young's modulus": {"bar": "missed, with an error in a change of 21% (23% among films), against a bar of 11% and 64% for predicting no change", "least_change_taken_as_resolved": "26%"}, "refractive index": {"bar": "missed, with an error in a change of 4.1% among films, against a bar of 3.5% and 19% for predicting no change", "least_change_taken_as_resolved": "7%"}, "dielectric constant κ": {"bar": "missed, with an error in a change of 37% (45% among films), against a bar of 15% and 90% for predicting no change", "least_change_taken_as_resolved": "57%"}, "mean bond length": {"bar": "missed, with an error in a change of 2.7% among films, against a bar of 2% and 22% for predicting no change", "least_change_taken_as_resolved": "4%"}, "mean coordination number": {"bar": "missed, with an error in a change of 13% (15% among films), against a bar of 10% and 69% for predicting no change", "least_change_taken_as_resolved": "17%"}}}, "atoms_in_the_cell": {"In": 38, "O": 59, "Zn": 2}, "density_g_per_cm3": 6.778, "youngs_modulus_gpa": 104.512, "mean_coordination": 5.4, "mean_bond_length_angstrom": 2.15, "formation_energy_ev_per_atom": -1.747, "static_dielectric_constant": 15.974, "refractive_index": 2.226, "bulk_modulus_gpa": 107.456, "shear_modulus_gpa": 39.058, "electronic_dielectric_constant": 4.572, "hse06_gap_between_levels_at_gamma_ev": 2.046, "failures": [], "structure_from_the_learned_potential": {"cubic_cell_side_angstrom": 11.007, "positions_angstrom": {"In": [[9.689, 4.387, 3.246], [0.178, 5.23, 7.693], [0.322, 9.351, 1.48], [1.982, 3.647, 4.518], [4.346, 6.019, 6.387], [5.173, 7.979, 9.115], [3.715, 8.668, 0.937], [3.82, 8.567, 4.072], [7.325, 7.508, 4.271], [2.105, 10.441, 9.932], [10.117, 1.61, 10.323], [9.671, 9.929, 4.647], [2.909, 5.601, 9.703], [4.053, 1.081, 2.743], [8.128, 5.005, 9.186], [0.091, 7.854, 9.615], [7.759, 8.368, 7.596], [6.967, 10.169, 2.532], [5.257, 10.387, 6.071], [10.208, 2.429, 6.208], [7.528, 1.886, 8.295], [7.212, 2.346, 0.919], [10.692, 7.086, 4.366], [5.394, 4.734, 3.617], [5.105, 2.729, 6.507], [1.544, 10.911, 4.653], [8.402, 7.116, 1.294], [10.458, 10.664, 7.846], [5.65, 5.64, 0.726], [4.334, 2.385, 9.987], [7.71, 4.894, 6.187], [7.266, 1.761, 4.322], [10.022, 1.441, 2.438], [10.937, 4.624, 0.051], [2.084, 6.183, 2.489], [1.898, 2.537, 8.114], [8.478, 9.873, 10.516], [1.652, 8.141, 6.718]], "O": [[5.716, 0.774, 7.618], [3.903, 7.229, 2.496], [7.195, 8.944, 0.979], [1.833, 5.296, 0.63], [4.17, 9.712, 10.107], [5.261, 1.169, 4.941], [7.586, 6.348, 7.686], [8.375, 2.806, 2.692], [5.887, 3.826, 1.753], [9.551, 8.905, 8.604], [2.944, 7.15, 5.393], [4.367, 7.043, 10.826], [8.8, 0.406, 9.03], [0.026, 6.804, 6.401], [0.699, 5.23, 3.788], [10.679, 2.708, 4.112], [8.431, 0.177, 3.619], [9.856, 8.394, 0.291], [3.299, 4.439, 2.933], [0.512, 9.041, 5.144], [1.748, 8.615, 0.064], [9.412, 4.133, 7.283], [9.76, 5.53, 1.537], [1.083, 3.535, 6.437], [8.705, 0.66, 0.806], [3.436, 10.056, 2.519], [10.122, 5.882, 9.546], [4.398, 6.226, 8.348], [1.187, 9.526, 8.247], [1.61, 6.831, 8.554], [8.85, 5.777, 4.593], [7.296, 6.228, 10.648], [3.429, 1.85, 0.9], [3.842, 3.282, 8.079], [8.475, 3.137, 10.148], [10.912, 2.716, 0.914], [5.533, 8.583, 7.074], [10.826, 0.384, 5.895], [6.0, 6.156, 5.165], [0.932, 7.847, 2.78], [1.251, 4.163, 9.281], [5.881, 9.214, 4.125], [2.954, 1.047, 9.096], [6.583, 3.59, 4.949], [3.951, 4.188, 5.424], [0.243, 10.855, 10.825], [6.111, 1.03, 2.336], [3.182, 9.937, 5.589], [8.239, 8.873, 5.706], [6.677, 3.708, 7.764], [2.493, 1.646, 4.035], [4.229, 4.332, 10.708], [8.271, 1.618, 6.249], [0.0, 1.659, 8.337], [0.12, 10.77, 3.007], [6.836, 9.299, 9.282], [9.092, 8.226, 3.228], [6.203, 1.514, 10.193], [6.712, 6.399, 2.503]], "Zn": [[5.562, 10.848, 9.353], [3.009, 3.672, 1.184]]}}, "structure_relaxed_by_dft": {"cubic_cell_side_angstrom": 11.003, "positions_angstrom": {"In": [[9.69, 4.387, 3.241], [0.178, 5.224, 7.694], [0.318, 9.345, 1.483], [1.981, 3.645, 4.517], [4.352, 6.022, 6.392], [5.181, 7.968, 9.122], [3.716, 8.657, 0.943], [3.821, 8.565, 4.075], [7.326, 7.503, 4.267], [2.112, 10.432, 9.929], [10.118, 1.61, 10.318], [9.672, 9.93, 4.643], [2.91, 5.597, 9.702], [4.051, 1.09, 2.738], [8.125, 5.008, 9.177], [0.09, 7.851, 9.612], [7.756, 8.375, 7.592], [6.961, 10.166, 2.531], [5.26, 10.385, 6.069], [10.204, 2.429, 6.207], [7.523, 1.885, 8.292], [7.209, 2.348, 0.92], [10.694, 7.084, 4.368], [5.382, 4.74, 3.615], [5.104, 2.734, 6.505], [1.549, 10.905, 4.648], [8.393, 7.119, 1.289], [10.456, 10.657, 7.841], [5.643, 5.627, 0.725], [4.327, 2.38, 9.981], [7.705, 4.897, 6.18], [7.263, 1.764, 4.318], [10.021, 1.44, 2.438], [10.922, 4.623, 0.047], [2.085, 6.176, 2.488], [1.9, 2.534, 8.107], [8.47, 9.875, 10.516], [1.655, 8.138, 6.719]], "O": [[5.718, 0.775, 7.614], [3.907, 7.218, 2.504], [7.184, 8.943, 0.975], [1.82, 5.3, 0.625], [4.173, 9.703, 10.108], [5.258, 1.171, 4.933], [7.581, 6.354, 7.679], [8.373, 2.809, 2.689], [5.89, 3.82, 1.76], [9.55, 8.895, 8.592], [2.947, 7.151, 5.394], [4.362, 7.033, 10.829], [8.796, 0.405, 9.023], [0.035, 6.789, 6.396], [0.696, 5.224, 3.787], [10.678, 2.704, 4.113], [8.427, 0.179, 3.62], [9.849, 8.393, 0.289], [3.293, 4.422, 2.925], [0.519, 9.036, 5.144], [1.75, 8.613, 0.071], [9.406, 4.132, 7.272], [9.747, 5.529, 1.53], [1.084, 3.534, 6.435], [8.708, 0.661, 0.806], [3.442, 10.053, 2.521], [10.111, 5.884, 9.538], [4.399, 6.223, 8.354], [1.188, 9.523, 8.246], [1.615, 6.828, 8.552], [8.85, 5.783, 4.59], [7.285, 6.225, 10.639], [3.405, 1.83, 0.891], [3.842, 3.287, 8.077], [8.49, 3.144, 10.149], [10.917, 2.719, 0.921], [5.525, 8.579, 7.073], [10.826, 0.387, 5.892], [6.0, 6.159, 5.167], [0.933, 7.84, 2.776], [1.246, 4.151, 9.283], [5.882, 9.213, 4.135], [2.952, 1.039, 9.084], [6.579, 3.594, 4.943], [3.942, 4.194, 5.424], [0.244, 10.852, 10.814], [6.104, 1.031, 2.325], [3.184, 9.94, 5.598], [8.24, 8.87, 5.7], [6.67, 3.717, 7.772], [2.494, 1.646, 4.038], [4.222, 4.322, 10.714], [8.266, 1.617, 6.249], [0.001, 1.66, 8.333], [0.125, 10.766, 3.005], [6.836, 9.292, 9.283], [9.092, 8.234, 3.216], [6.206, 1.522, 10.187], [6.708, 6.397, 2.5]], "Zn": [[5.56, 10.842, 9.351], [2.972, 3.658, 1.173]]}}, "run_times": ["melt and quench on the learned potential PET-MAD-S 1.6, 3 runs (99 atoms): 10,284 to 15,269 s each on 4 vCPUs (AMD EPYC, Intel Xeon).", "r²SCAN response to a field in our DFT code, 4 runs (99 atoms): 29 to 33 s each on one H100."]}